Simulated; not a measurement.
{"formula": "MnCu4", "space_group": "I4/m", "property": "relaxed structure and formation energy", "method": {"name": "r²SCAN", "program": "dft", "known_error": "On magnetic metals in our tests, it missed measured formation enthalpies by 0.08 eV per atom and volumes by 2% on average. Its competing phases and elements may have used any of our builds. Put on one zero, their energies agreed within 0.13 meV per atom in nine of ten, but about one magnetic run in fifty ended in another state."}, "notes": ["A learned potential took the relaxation's first steps, and DFT finished it. No distortion of lower symmetry was looked for, except any that an order of spins or orbitals brings, so the crystal may be unstable against one.", "The hull is built from a list of measured and predicted phases of these elements, in the same method. Most of those were relaxed by a learned potential and then loosely by DFT, which in a few left the potential's cell as it was.", "In our tests the cohesive energies of 22 transition metals missed by 0.4 eV per atom on average, and a compound carries its elements' errors in proportion.", "The states at the Fermi level are averaged over about 0.1 eV.", "The formation energy is relative to antiferromagnetic δ-Mn (lower in r²SCAN than its usual form) and fcc Cu.", "Our list of phases has no other structure of this formula, so none was compared.", "r²SCAN can give a metal moments that are too large, or that the real one lacks, and can choose the wrong order."], "structure": {"cell": {"a": 5.789, "c": 3.593}, "sites": [["Mn", "2a", 0, 0, 0], ["Cu", "8h", 0.1973, 0.4013, 0]], "relaxed_in": "r²SCAN", "before_relaxation": {"source": "a calculated one from the Alexandria database", "space_group": "I4/m", "cell": {"a": 5.833, "c": 3.626}, "sites": [["Mn", "2a", 0, 0, 0], ["Cu", "8h", 0.199, 0.4007, 0]]}}, "values": {"formation_energy_eV_per_atom": -0.036, "energy_above_hull_meV_per_atom": 0, "cohesive_energy_eV_per_atom": 3.8, "band_gap_eV": 0.0, "states_at_fermi_level_per_eV_per_atom": 0.31, "unenhanced_sommerfeld_coefficient_mJ_per_K2_per_mol_of_atoms": 0.73, "density_g_per_cm3": 8.53, "volume_Å3_per_atom": 12.04, "magnetic_order": "ferromagnetic", "kind_of_order_is_decided_in_this_method": true, "net_moment_μB_per_formula_unit": 4.03, "dimensions_of_bonding": 3, "is_polar": false, "nearest_neighbours_Å": {"Cu–Cu": 2.55, "Mn–Cu": 2.57}, "neighbours": {"Mn": "12 Cu (8 at 2.57 and 4 at 2.59 Å) [cuboctahedron]", "Cu": "9 Cu (5 at 2.55, 2 at 2.58 and 2 at 2.61 Å) and 3 Mn (2 at 2.57 and 1 at 2.59 Å) [cuboctahedron]"}, "shortest_distances_of_other_pairs_Å": {"Mn–Mn": 3.59}, "lowest_mixture_of_other_formulas": [{"formula": "Cu", "share_of_atoms": 0.7}, {"formula": "Mn2Cu", "space_group": "I4/mmm", "share_of_atoms": 0.3, "formation_energy_eV_per_atom": -0.118, "structure_is_from": "our own calculations"}], "energy_above_that_mixture_meV_per_atom": -1}, "notes_on_the_results": {"notes": ["The relaxed crystal is itself among the listed phases, one built by analogy with a form of MnAu₄."]}, "run_times": {"relaxation_and_ground_state": ["The learned potential PET-OMat, first guess at the structure, which DFT may not use (5 atoms): 11 s on 4 vCPUs (AMD EPYC).", "r²SCAN single point, 5 runs (spin-polarised): from 10 s (5 atoms, 160 k-points) to 21 s (10 atoms, 384 k-points, light settings) on 4 vCPUs (AMD EPYC), summing to 82 s.", "r²SCAN single point, 6 runs (spin-polarised): from 12 s (10 atoms, 384 k-points, light settings) to 78 s (20 atoms, 384 k-points, light settings) on 16 vCPUs (AMD EPYC), summing to 3.8 min.", "r²SCAN relaxation, 3 runs (spin-polarised): from 9 s (5 atoms, 768 k-points, 4 steps) to 44 s (10 atoms, 800 k-points, 6 steps) on 16 vCPUs (AMD EPYC), summing to 69 s.", "r²SCAN single point with band energies (5 atoms, 1,440 k-points, bands at 537 k-points, spin-polarised): 19 s on 16 vCPUs (AMD EPYC).", "Together these used 90 vCPU-minutes."]}}